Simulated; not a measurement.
{"formula": "Rb3Ag3P2", "space_group": "R-3m", "property": "effective masses", "method": {"name": "r²SCAN+rVV10 without spin–orbit coupling or phonons, as the bare bands' conductivity masses, averaged over each edge's carriers at 300 K", "program": "The DFT code and BoltzTraP2 26.3.1", "known_error": "In our tests against HSE06 with spin–orbit coupling, r²SCAN's mean masses were 8% off for the electrons of 12 semiconductors and 13% off for the holes of nine, which were mostly too light."}, "notes": ["A carrier's mass is the harmonic mean over directions.", "The distance to the next band is the least at one k-point, among the states within 0.1 eV of the edge.", "Spin–orbit coupling splits a degenerate valence top, and can make the holes' density-of-states mass lighter.", "Coordinates of k are in the reciprocal axes of the conventional cell.", "The remaining notes are on the crystal's structure and ground state.", "The gap in r²SCAN+rVV10 is typically 20 to 30% too narrow, by our tests."], "values": {"electron_mass_mₑ": 0.37, "electron_masses_by_direction_mₑ": {"in the ab plane": 0.28, "along c": 1.1}, "electron_density_of_states_mass_mₑ": 0.43, "effective_density_of_conduction_states_at_300_K_per_cm3": 7e+18, "conduction_bottom_at": "zone-boundary point k = (0, 0, 1.5)", "distance_to_the_next_conduction_band_eV": 0.59, "hole_mass_mₑ": 1.1, "hole_masses_by_direction_mₑ": {"in the ab plane": 0.96, "along c": 1.6}, "hole_density_of_states_mass_mₑ": 2.3, "effective_density_of_valence_states_at_300_K_per_cm3": 8.6e+19, "valence_top_at": "zone-boundary point k = (0, 0, 1.5)", "distance_to_the_next_valence_band_eV": 0.0}, "structure": {"cell": {"a": 6.054, "c": 21.081}, "sites": [["Rb", "3a", 0, 0, 0], ["Rb", "6c", 0, 0, 0.4072], ["Ag", "9d", 0.5, 0, 0.5], ["P", "6c", 0, 0, 0.2481]], "relaxed_in": "r²SCAN+rVV10", "starting_structure": "a calculated one, made by putting other elements into a structure from the Materials Project or the Crystallography Open Database and relaxing it with the learned potential PET-OMat"}, "ground_state": {"method": "r²SCAN+rVV10", "program": "dft", "energy_above_hull_meV_per_atom": 0, "magnetic_order": "none"}, "notes_on_the_results": {"notes": ["Two bands meet at the valence top, to within 5 meV."]}, "run_times": {"this_property": ["r²SCAN+rVV10 single point with band energies (8 atoms, 50 k-points, bands at 32 k-points): 8 s on 4 vCPUs (Intel Xeon).", "r²SCAN+rVV10 single point with band energies, 5 runs (8 atoms, 50 k-points): from 6 s (bands at 86 k-points) to 9 s (bands at 320 k-points) on 16 vCPUs, summing to 40 s.", "BoltzTraP2, band interpolation and Boltzmann transport (8 atoms, 4 bands, 533 irreducible k-points): 14 s on 4 vCPUs (Intel Xeon).", "Together these used 12 vCPU-minutes."]}}